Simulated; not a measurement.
{"material": "P4₂/mnm TaO₂(100) on P6/mmm SrAg₅(0001)", "family": "joints between two conductors", "design": {"substrate": "SrAg5", "film": "TaO2", "fit": 1}, "method": "One abrupt interface between two stoichiometric slabs in vacuum, at 0 K, with the film strained to the substrate. Indices are on the axes of each space group's standard setting. Each crystal was relaxed beforehand in r²SCAN+rVV10 in VASP. The learned potential PET-MAD ranked its faces and endings, and with D3 chose the arrangement, and but for magnetic metals and some other magnets set the film's thinning and inner displacements and each slab's far face, which DFT holds as they are. r²SCAN+rVV10 in our DFT code (PAW, 480 eV, dipole correction) relaxed up to 6 Å on each side of the interface, and the same atoms of each slab alone, for up to three pairs of endings. The values are those of the pair with the highest work of separation less the cost of its two cuts, which is the potential's less what the bare slabs gain in DFT.", "check_against_measurements": {"summary": "The works were compared with published values for 30 pairs. The 6 pairs of solid elements, whose values rest on estimated surface energies, were 0.27 J/m² off (root mean square), but the 24 of a metal on a carbide, nitride or boride, mostly measured as liquid drops and then raised by 28% (the median by which the solid metals' calculated surface energies exceed their liquids' measured surface tensions), were 1.3 J/m² too high on average, and their differences hardly beat predicting none (1.15 against 1.26 J/m²). The work functions of 41 faces, nearly all of elements, were 0.31 eV off, and 0.11 eV too low on average. Works between other compounds, and the distance, are unchecked. About a fifth of the library was added after this comparison: most of its magnets, ordered alloys and semimetals, every crystal of over 24 atoms, and those with Pr, Nd or a noble gas.", "properties": {"work of separation": {"bar": "missed, with an error in a change of 1.18 J/m², against a bar of 0.45 and 1.44 for predicting no change", "least_change_taken_as_resolved": "1.45 J/m²"}, "contact potential": {"bar": "missed, with an error in a change of 0.41 eV, against a bar of 0.30 and 0.82 for predicting no change", "least_change_taken_as_resolved": "0.45 eV"}}}, "warnings": ["Nothing tests how far the two crystals would react in time, or whether this interface could be grown. Other faces, endings or oxygen contents can give very different values."], "substrate": {"formula": "SrAg5", "space_group": "P6/mmm", "lattice_lengths_A": [5.697, 5.697, 4.548], "face": "(0001)", "cells_in_the_ending": 1, "outer_planes_before_relaxing": "SrAg₂, Ag₃ at 2.3 Å", "on_the_relaxed_bare_face": "each element's outermost atom lies at a depth of 0.0 Å for Ag and 0.2 Å for Sr", "bare_work_function_eV": 3.68}, "film": {"formula": "TaO2", "space_group": "P4_2/mnm", "lattice_lengths_A": [4.948, 4.948, 2.853], "face": "(100)", "cells_in_the_ending": 1, "outer_planes_before_relaxing": "O, Ta at 1.1 Å, O at 2.1 Å, O at 2.5 Å", "on_the_relaxed_bare_face": "each element's outermost atom lies at a depth of 0.0 Å for O and 1.0 Å for Ta", "note": "The lattice lengths are the unstrained crystal's, and the bare levels the strained film's.", "bare_work_function_eV": 4.34}, "fit": "2 cells of TaO₂(100) on 1 of SrAg₅(0001), with [01-1] along [11-20], in 28.1 Å² and 48 atoms; the film is strained by −0.2% and −0.3% in the plane and +0.3% along its normal", "values": {"work_of_separation_J_per_m2": 0.99, "shortest_distance_across_A": 2.44, "contact_potential_eV": 0.66}, "standard_errors": {}, "definitions": {"work_of_separation_J_per_m2": "The energy to part the interface into two relaxed slabs, with the film still strained.", "shortest_distance_across_A": "The shortest distance between an atom of the substrate and one of the film.", "contact_potential_eV": "The film's work function less the substrate's, on the bare faces that join."}, "search": ["the learned potential PET-MAD, with D3's dispersion, relaxed 32 placings of 2 pairs of endings, and has a work of separation of 0.98 J/m² for this one", "SrAg₅ ends, before relaxing and in one cell of its face, in SrAg₂, Ag₃ at 2.3 Å", "TaO₂ ends, before relaxing and in one cell of its face, in O, Ta at 1.1 Å, O at 2.1 Å, O at 2.5 Å"], "other_endings": ["in the same DFT with SrAg₅ ending in Ag₃, SrAg₂ at 2.3 Å, which ranks 0.52 J/m² behind: contact potential +0.16 eV and work of separation 0.47 J/m², with a bare work function of 4.18 eV for SrAg₅ and O–Ag nearest across (its joined cell's furthest atom, of O, moved 0.77 Å)"], "bonding": "shortest distance across 2.44 Å (O–Sr, the film's atom first); contacts within 1.17 times their covalent radii and 0.7 Å of both atoms' shortest: O–Sr 7.1 per nm² at 2.44–2.48 Å, Ta–Ag 3.6 per nm² at 3.12 Å", "structure": {"cell_A": [[5.697, 0.0, 0.0], [-2.848, 4.934, 0.0], [0.0, 0.0, 38.4]], "symbols": "Ag Ag Ag Sr Ag Ag Ag Ag Ag Sr Ag Ag Ag Ag Ag Sr Ag Ag O Ta O O Ta O O Ta O O Ta O O Ta O O Ta O O Ta O O Ta O O Ta O O Ta O", "substrate_atoms": 18, "positions_from_the_learned_potential_A": [[4.27, 2.47, 6.51], [2.84, 0.0, 6.51], [1.42, 2.47, 6.51], [0.0, 0.0, 8.64], [0.0, 3.29, 8.76], [2.85, 1.65, 8.76], [-1.42, 2.47, 11.02], [-0.0, 4.93, 11.02], [1.42, 2.47, 11.02], [0.0, 0.0, 13.23], [-0.02, 3.29, 13.3], [2.87, 1.64, 13.3], [4.26, 2.48, 15.63], [-0.0, 4.92, 15.58], [1.41, 2.47, 15.52], [-0.02, 0.04, 17.7], [0.18, 3.32, 17.91], [2.64, 1.62, 17.85], [2.4, 3.37, 31.89], [3.47, 2.35, 30.65], [-0.41, 1.74, 29.92], [2.32, 1.68, 29.29], [0.6, 2.33, 28.25], [0.32, 0.52, 27.27], [1.78, 3.01, 26.83], [3.43, 2.32, 25.78], [-0.58, 1.65, 24.77], [2.24, 1.63, 24.23], [0.5, 2.41, 23.3], [0.24, 0.49, 22.43], [1.57, 2.81, 21.61], [3.37, 2.2, 20.86], [4.53, 1.16, 19.64], [3.82, 0.9, 31.89], [2.05, 4.81, 30.65], [-1.84, 4.21, 29.92], [0.89, 4.15, 29.29], [-0.82, 4.8, 28.25], [-1.11, 2.99, 27.27], [3.2, 0.54, 26.83], [2.01, 4.79, 25.78], [-2.0, 4.11, 24.77], [0.86, 4.14, 24.34], [-0.81, 4.68, 23.29], [-1.25, 2.92, 22.28], [2.86, 0.38, 21.55], [1.94, 4.76, 21.09], [3.27, 3.94, 19.88]], "relaxed_positions_A": [[4.27, 2.47, 6.51], [2.84, 0.0, 6.51], [1.42, 2.47, 6.51], [0.0, 0.0, 8.64], [0.0, 3.29, 8.76], [2.85, 1.65, 8.76], [-1.42, 2.47, 11.02], [0.0, 4.93, 11.02], [1.42, 2.47, 11.02], [-0.01, -0.0, 13.26], [-0.01, 3.28, 13.3], [2.85, 1.64, 13.31], [4.26, 2.46, 15.62], [-0.01, 4.92, 15.58], [1.41, 2.46, 15.52], [-0.01, 0.0, 17.75], [0.15, 3.3, 17.87], [2.62, 1.62, 17.86], [2.41, 3.38, 31.91], [3.49, 2.36, 30.67], [-0.4, 1.75, 29.94], [2.33, 1.69, 29.31], [0.61, 2.34, 28.27], [0.33, 0.53, 27.29], [1.79, 3.02, 26.85], [3.45, 2.33, 25.8], [-0.52, 1.64, 24.8], [2.28, 1.66, 24.27], [0.52, 2.44, 23.32], [0.25, 0.52, 22.43], [1.65, 2.82, 21.66], [3.41, 2.19, 20.82], [4.56, 1.14, 19.64], [3.84, 0.91, 31.91], [2.06, 4.82, 30.67], [-1.83, 4.22, 29.94], [0.91, 4.16, 29.31], [-0.81, 4.81, 28.27], [-1.09, 3.0, 27.29], [3.21, 0.55, 26.85], [2.02, 4.8, 25.8], [-2.01, 4.16, 24.79], [0.88, 4.16, 24.37], [-0.8, 4.68, 23.33], [-1.2, 2.93, 22.26], [2.87, 0.48, 21.64], [1.93, 4.78, 21.16], [3.28, 3.96, 19.94]], "largest_force_eV_per_A": 0.068}, "run_times": ["structure search with the learned potential PET-MAD and D3 (48 atoms): 135 s on 16 vCPUs (AMD EPYC).", "r²SCAN+rVV10 relaxation of a slab in our DFT code, 5 runs (18 to 48 atoms): 19 to 237 s each on 16 vCPUs (AMD EPYC).", "r²SCAN+rVV10 single point of a slab in our DFT code, 5 runs (18 to 48 atoms): 33 to 126 s each on 16 vCPUs (AMD EPYC)."]}